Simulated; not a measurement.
{"formula": "AuSn4", "space_group": "Ccce", "property": "surface energy and work function", "of": {"face": "(1 1 0)", "termination": "Sn, with Sn at 0.98 Å and Au at 1.18 Å beneath it as cut"}, "method": {"name": "r²SCAN on a slab", "program": "dft"}, "notes": ["The cut breaks 18.0 Sn–Sn (3.06 to 3.48 Å) and 9.0 Au–Sn (2.89 to 2.90 Å) bonds per nm², for the two new faces together.", "The slab is bare and stoichiometric. A learned potential (PET-OMat) chose its cut and starting positions, from which r²SCAN relaxed it.", "The values leave out spin–orbit coupling.", "The remaining notes are on the crystal's structure and ground state.", "r²SCAN puts grey tin, the reference for Sn, about 0.1 eV per atom too far below white tin, the metal (against the real difference in Mehl et al., arXiv:2010.07168). So a metal's formation energy can be about 0.1 eV too high for each Sn atom, as our fit to measured intermetallics also finds, with a wide scatter. That changes its energy above the hull only where elemental Sn is a competing phase."], "caution": "Some of these results are doubtful; see the notes after them.", "structure": {"origin_choice": 2, "cell": {"a": 6.574, "b": 11.859, "c": 6.538}, "sites": [["Au", "4a", 0, 0.25, 0.25], ["Sn", "16i", 0.1649, 0.1194, 0.5851]], "relaxed_in": "r²SCAN", "starting_structure": "a measured one from the Crystallography Open Database", "slab": {"atoms": 30, "thickness_A": 17.2, "surface_cell": {"a": 6.54, "b": 6.78, "gamma": 90.0}}}, "values": {"surface_energy_J_per_m2": null, "work_function_eV": null}, "ground_state": {"method": "r²SCAN", "program": "dft", "energy_above_hull_meV_per_atom": 80, "magnetic_order": "none"}, "notes_on_the_results": {"notes": ["More than 3.5 Å below the face, neighbouring atoms move 0.8 Å against each other as the slab relaxes, so it may no longer be a piece of this crystal. So its figures are unreliable, and none is given as a value.", "The remaining notes are on the crystal's structure and ground state.", "The crystal's relaxation began in space group Aea2 with 10 atoms in the primitive cell, and ended within 0.03 Å of the higher symmetry of space group Ccce."], "on_the_method": {"known_error": "None applies, since it gives no value."}}, "run_times": {"this_property": ["The learned potential PET-OMat, first guess at the structure, which DFT may not use (10 atoms): 9 s on 4 vCPUs (Intel Xeon).", "The learned potential PET-OMat, screening and relaxations of candidate slabs, 3 runs (at most 112 atoms): from 63 s (1 face) to 6.1 min (14 faces) on 16 vCPUs, summing to 8.2 min.", "r²SCAN relaxation in a fixed cell, 3 runs (36 k-points, cell with vacuum): from 2.1 min (20 atoms, 4 steps) to 5.5 min (30 atoms, 11 steps) on 16 vCPUs (AMD EPYC), summing to 11 min.", "r²SCAN single point, 6 runs: from 16 s (10 atoms, 864 k-points) to 57 s (30 atoms, 72 k-points, cell with vacuum) on 16 vCPUs (AMD EPYC), summing to 3.5 min.", "Together these used 6.0 vCPU-hours.", "These runs were for 3 cuts of its faces together."]}}